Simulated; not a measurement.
{"formula": "CoRuRh2", "space_group": "Pmmm", "property": "magnetocrystalline anisotropy and orbital moments", "method": {"name": "r²SCAN with spin–orbit coupling, in the projected form, by second variation, summed by tetrahedra", "program": "dft", "known_error": "On 20 ferromagnetic metals in our tests, given their measured structures and orders, it had the measured easy direction for 16 and the anisotropy constant within a factor of two for 10, but another order can reverse its sign. r²SCAN has no unique form for spins that can tilt. On 60 random magnets with small cells, in the DFT code but with smearing, older PAW data and coarser k-meshes, the spin–orbit part in its multicollinear form, which we trust less, differed from the projected form's by a median of 21%, and had the other sign for 6. In the projected form, second variation came within 10% of self-consistent runs for 56 of the 58 of those that had both."}, "notes": ["The anisotropy is for 0 K, and includes the dipolar energy. We haven't tested the orbital moments against measurements.", "The remaining notes are on the crystal's structure and ground state.", "r²SCAN puts the magnetic metals Cr, Fe and Co too low in energy beside many of their compounds, so one that has been made can seem unstable, most of all where that element is among its competing phases.", "r²SCAN can give a metal moments that are too large, or that the real one lacks, and can choose the wrong order."], "structure": {"cell": {"a": 2.66, "b": 3.741, "c": 5.254}, "sites": [["Co", "1a", 0, 0, 0], ["Ru", "1c", 0, 0, 0.5], ["Rh", "2t", 0.5, 0.5, 0.2458]], "relaxed_in": "r²SCAN", "starting_structure": "a calculated one from the Alexandria database"}, "values": {"anisotropy_constant_MJ_per_m3": 0.34, "anisotropy_energy_meV_per_magnetic_atom": 0.11, "easy_axis": "a", "hard_axis": "c", "direction_is_clear_of_the_k_point_error": true, "orbital_moments_μB": {"spins along a": {"Co": 0.088, "Rh": -0.002}, "spins along b": {"Co": 0.103, "Rh": 0.01}}}, "ground_state": {"method": "r²SCAN", "program": "dft", "energy_above_hull_meV_per_atom": 92, "magnetic_order": "antiferromagnetic"}, "notes_on_the_results": {"notes": ["In the calculated order, spins are parallel out to 4.59 Å, and opposed in all of the Co–Co pairs at 5.25 Å and in none at 5.32 Å. The real crystal's pattern can be another.", "Spin–orbit coupling is added to the collinear state by second variation. In r²SCAN the spin moments within atomic spheres are Co ±2.05, Rh ±0.18 μB.", "The easiest direction is a. Spins along b cost 0.110 meV per magnetic atom more, and along c, the hardest, 0.170. The barrier between the first two is K = 0.337 MJ/m³, to within about 0.122 from the k-points and how they are summed.", "In meV per magnetic atom, the energy along b less that along a is made of +0.067 from spin–orbit coupling in second variation with smearing, +0.025 from removing the smearing and +0.017 from the dipolar fields between the atoms (without a sample's shape). Half the change in each element's spin–orbit energy is Co +0.017, Ru +0.152, Rh −0.108. That splits what two elements cause together equally between them, and would add up to the first part if second order were exact.", "Orbital moments are means over a site's atoms, projected on orthogonalised (Löwdin) atomic orbitals, in second variation, and positive where parallel to the atom's spin.", "The dipolar part is summed over the spin density of the run without spin–orbit coupling. It leaves out each atom's field on itself, taking an atom to be all the points that lie nearest to it.", "In its projected form, r²SCAN sees the spin density only along the direction that is being tested, so a tilt of the spins away from that direction has no exchange field.", "The finest k-mesh has 10,584 points. The directions' energies are summed on it by tetrahedra, which have no smearing but converge more slowly with the k-mesh. The density, the spin and orbital moments and the elements' shares have a Gaussian smearing of 0.1 eV. The PAW data and the cutoff, of 561 eV, are the defaults of the DFT code."]}, "run_times": {"this_property": ["r²SCAN single point (8 atoms, 392 k-points, spin-polarised): 44 s on 4 vCPUs (Intel Xeon).", "NumPy and SciPy, dipolar sum over the spin density: 4 s on 4 vCPUs (Intel Xeon).", "r²SCAN single point with force-theorem magnetic anisotropy, continued from the converged state, 2 runs (8 atoms, 392 k-points, spin-polarised): 5.9 min (3,136-point k-mesh for the non-self-consistent bands) and 16 min (10,584-point k-mesh for the non-self-consistent bands) on 4 vCPUs (Intel Xeon).", "Together these used 90 vCPU-minutes."]}}